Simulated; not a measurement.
{"material": "amorphous SiO₂/largely crystalline HfO₂ with an oxide layer of 75% Ge and 25% Ti", "family": "dipole layers between amorphous silica and largely crystalline hafnia", "design": {"dopant": "Ge", "codopant": "Ti", "share": 25}, "added_cations_1e14_per_cm2": {"Ge": 5.44, "Ti": 1.81}, "method": "Learned potentials made this structure. NEP89 quenched the two films, and PET-MAD relaxed them, and then, with every mass set to 25 u, melted the middle of the stack at 5000 K, held it at 3200 K for 4.5 ps, cooled it to 1400 K in 9 ps and then to 100 K, and relaxed it. r²SCAN at 500 eV (PAW, Γ point, dipole correction) then relaxed it for up to 12 steps, towards 0.12 eV/Å. Atoms tagged 0 stayed where the potentials put them, and those tagged 2 moved as one body. The undoped stacks' and crystalline oxides' values were calculated beforehand in the DFT code, with the same PAW files. A threshold shift is the vacuum step of a blank, which is the same stack with a layer of HfO₂, less this stack's.", "check_against_measurements": "This method missed its check: for six elements, differences between mean shifts were 0.32 V off, where 0.25 was allowed and predicting no change gives 0.44. That supports a large change's direction, and not its size. The other quantities are unchecked. No measured shift was compared for Ge. Measured with Ti alone, in other stacks: about +0.25 V for 1 nm of its oxide (Maeng et al., Applied Physics Letters 96, 082905, 2010).", "limits": "There is no silicon channel, gate metal or fixed charge, and the layer was put at the interface by hand. The potentials have no explicit long-range electrostatics. PET-MAD's energies favour large dipoles more than r²SCAN's do, so it probably exaggerates differences between layers. The slab's free faces can set its gap. The melt's height is fixed by an assumed volume for each oxide, which the added thickness mostly repeats.", "note": "This is one small glass. Its step scatters from glass to glass by 0.6 to 1.2 V, depending on the layer, so only the mean of many is a prediction. A state's shares are as the DFT code divides it among the atoms, and another division would give other shares.", "zero_of_the_shifts": "The blank only adds HfO₂ to HfO₂, which should shift nothing, yet its vacuum step lies 0.26 ± 0.05 V from that of the stack with no layer, for an unknown cause. So the zero of these shifts is unsure by about that much, and those from the blank were mostly more negative than the measured ones. This layer's mean shift is negative from the blank and positive from the stack with no layer, so the calculation doesn't show which way it moves a threshold.", "threshold_shift_of_all_cells_V": {"mean": -0.03, "standard_error": 0.064, "cells": 124, "mean_from_the_stack_with_no_layer": 0.237}, "r2SCAN": {"vacuum_step_hafnia_less_silica_eV": -1.36, "slab_gap_eV": 2.969, "highest_filled_state_shares": {"O": 0.95, "Si": 0.0, "Hf": 0.01, "Ge": 0.04, "Ti": 0.0}, "lowest_empty_state_shares": {"O": 0.21, "Si": 0.0, "Hf": 0.02, "Ge": 0.06, "Ti": 0.71}, "threshold_shift_V": 0.13, "largest_force_left_eV_per_angstrom": 0.113, "dopants": {"Ge": {"effective_coordination_number": 4.03, "oxygen_bond_angstrom": 1.772, "share_of_its_oxygens_on_Si": 0.17, "share_of_its_oxygens_on_Hf": 0.71}, "Ti": {"effective_coordination_number": 5.6, "oxygen_bond_angstrom": 1.968, "share_of_its_oxygens_on_Si": 0.08, "share_of_its_oxygens_on_Hf": 0.58}}, "Si_O_Si_bridges": 44, "oxygens_on_one_Si": 8, "O_O_bonds": 0}, "structure_from_the_learned_potentials": {"cell_angstrom": [10.5, 10.5, 29.0], "elements": "O Si O O Si Si O O O O O Si O Si O Si O O Si O O O O Si Si O Si O Si O Si O O O Si Si O O Si O O O Si O Si O Si Si Si O O O Si Si O O O Si O O O O O O O Si O O O O O O O O O Hf Hf O O O O O O O O Hf O O O O O O O Hf O O O O O O Hf Hf O O O O Hf O Hf Hf O O O Hf Hf O O O O Hf O O O Hf O Hf O O O Hf Hf Hf O Hf O Hf O Hf Hf Hf Hf O O Hf O O O O O O Ge Ti Ge Ge O O O O Ge Ge O Ti Ge O O O O O", "tags": "100000110010011000101101101111001010101110010001001100001110001000001010212211122222122112221212211112211111122111121221112122222222221111221111111111111111111111111111", "positions_angstrom": [[8.287, 9.533, 9.535], [5.124, 1.172, 6.14], [5.323, 3.706, 8.478], [8.865, 1.651, 5.843], [7.66, 2.62, 6.362], [10.136, 1.412, 6.813], [7.158, 3.643, 12.86], [3.581, 0.656, 10.215], [8.237, 4.099, 6.11], [4.528, 6.225, 8.484], [10.148, 9.466, 11.646], [8.641, 9.618, 7.97], [7.549, 8.554, 5.119], [3.208, 1.292, 11.673], [2.737, 2.829, 11.739], [0.167, 6.698, 8.504], [8.772, 8.165, 7.268], [3.753, 8.69, 8.945], [2.906, 9.998, 9.29], [9.89, 0.076, 7.692], [8.762, 2.897, 10.232], [9.162, 0.349, 15.62], [0.75, 8.021, 7.708], [9.73, 7.913, 11.345], [0.792, 10.428, 11.064], [2.434, 0.303, 8.004], [7.184, 8.751, 10.46], [8.107, 7.881, 11.452], [2.127, 4.071, 10.885], [3.282, 4.412, 9.84], [5.025, 7.752, 8.529], [9.002, 6.321, 5.3], [6.137, 1.782, 10.209], [10.246, 2.674, 7.842], [4.403, 3.155, 16.574], [6.013, 2.256, 8.675], [10.056, 9.324, 17.995], [3.163, 4.462, 7.081], [10.233, 2.585, 9.546], [1.844, 5.326, 11.853], [6.18, 9.784, 11.188], [3.552, 1.296, 5.76], [1.809, 5.321, 6.779], [1.884, 0.465, 12.177], [9.44, 5.14, 6.328], [1.423, 5.681, 8.332], [2.34, 0.419, 6.394], [1.086, 6.138, 13.037], [8.935, 7.883, 5.66], [7.305, 10.165, 7.246], [1.627, 9.447, 10.087], [0.326, 5.094, 14.004], [4.047, 4.688, 8.473], [1.264, 8.144, 6.159], [5.156, 1.198, 7.778], [0.493, 4.634, 6.058], [6.239, 7.806, 9.581], [6.062, 0.848, 11.541], [0.206, 1.151, 10.166], [9.471, 5.82, 7.806], [0.996, 1.225, 5.988], [10.416, 8.448, 5.255], [10.362, 7.024, 12.494], [2.024, 6.709, 5.912], [6.22, 2.295, 5.65], [6.49, 9.203, 6.197], [7.465, 2.416, 7.966], [5.609, 8.139, 7.053], [10.208, 7.226, 9.944], [2.268, 9.375, 5.872], [0.784, 3.676, 10.08], [5.518, 10.246, 5.463], [4.389, 5.07, 23.831], [7.313, 2.31, 16.69], [6.873, 10.318, 22.064], [8.348, 3.319, 23.451], [7.027, 8.193, 18.771], [3.01, 5.024, 19.594], [5.89, 0.668, 15.059], [1.623, 3.316, 22.065], [4.391, 8.568, 23.828], [6.87, 3.32, 22.068], [9.596, 3.327, 21.863], [4.391, 1.569, 23.828], [3.154, 1.875, 19.568], [5.758, 5.07, 22.358], [4.348, 10.321, 21.871], [5.503, 5.13, 20.283], [5.383, 3.336, 17.935], [1.623, 6.816, 22.067], [1.949, 1.564, 23.878], [9.643, 1.571, 23.817], [6.874, 5.532, 16.196], [0.51, 5.066, 22.35], [3.033, 3.802, 17.125], [7.203, 8.57, 23.879], [1.948, 5.063, 23.88], [9.247, 3.956, 17.561], [0.532, 8.864, 20.265], [0.136, 1.46, 20.271], [6.726, 2.444, 14.574], [0.513, 8.565, 22.348], [4.345, 6.821, 21.873], [5.569, 1.562, 20.183], [5.598, 8.512, 20.148], [10.288, 5.069, 20.259], [6.916, 1.492, 18.545], [8.642, 3.118, 14.934], [4.16, 6.818, 19.717], [0.513, 1.565, 22.347], [7.204, 1.568, 23.878], [0.588, 0.992, 16.999], [8.665, 8.231, 19.99], [2.108, 1.889, 17.816], [1.657, 5.312, 17.937], [1.949, 8.567, 23.879], [1.202, 8.754, 16.21], [6.872, 6.818, 22.069], [1.626, 10.316, 22.062], [1.56, 8.556, 18.557], [0.972, 3.391, 18.524], [3.78, 9.19, 15.814], [9.642, 5.071, 23.824], [9.716, 3.155, 19.606], [9.643, 8.567, 23.819], [8.349, 6.817, 23.452], [4.343, 3.324, 21.873], [9.596, 6.82, 21.863], [7.201, 5.068, 23.881], [3.094, 3.315, 23.457], [8.35, 10.317, 23.449], [5.76, 1.568, 22.357], [9.599, 10.319, 21.863], [3.096, 10.315, 23.455], [7.533, 10.178, 19.156], [7.412, 4.561, 17.833], [2.489, 10.381, 18.334], [4.368, 3.527, 19.828], [3.095, 6.815, 23.457], [5.761, 8.569, 22.356], [4.06, 10.429, 19.688], [1.706, 6.028, 16.12], [8.035, 6.191, 18.896], [9.518, 10.229, 19.731], [9.04, 1.447, 18.388], [5.509, 6.71, 18.203], [6.764, 8.339, 16.735], [7.402, 1.22, 12.428], [4.688, 1.167, 12.39], [7.621, 3.224, 19.45], [5.802, 6.9, 16.4], [2.658, 7.443, 15.502], [4.747, 0.02, 16.19], [10.438, 9.95, 16.391], [2.124, 7.136, 13.787], [3.13, 8.61, 19.977], [0.315, 6.793, 18.578], [0.489, 2.808, 15.543], [9.526, 6.655, 19.849], [10.211, 3.51, 14.173], [4.372, 6.667, 15.489], [9.422, 2.131, 16.506], [8.318, 2.752, 11.934], [2.854, 7.048, 18.078], [3.762, 1.607, 16.473], [5.272, 0.106, 17.94], [5.159, 3.483, 15.219], [9.967, 2.739, 12.61]]}, "structure_after_r2SCAN": {"cell_angstrom": [10.5, 10.5, 29.0], "elements": "O Si O O Si Si O O O O O Si O Si O Si O O Si O O O O Si Si O Si O Si O Si O O O Si Si O O Si O O O Si O Si O Si Si Si O O O Si Si O O O Si O O O O O O O Si O O O O O O O O O Hf Hf O O O O O O O O Hf O O O O O O O Hf O O O O O O Hf Hf O O O O Hf O Hf Hf O O O Hf Hf O O O O Hf O O O Hf O Hf O O O Hf Hf Hf O Hf O Hf O Hf Hf Hf Hf O O Hf O O O O O O Ge Ti Ge Ge O O O O Ge Ge O Ti Ge O O O O O", "tags": "100000110010011000101101101111001010101110010001001100001110001000001010212211122222122112221212211112211111122111121221112122222222221111221111111111111111111111111111", "positions_angstrom": [[8.308, 9.514, 9.537], [5.124, 1.172, 6.14], [5.323, 3.706, 8.478], [8.865, 1.651, 5.843], [7.66, 2.62, 6.362], [10.136, 1.412, 6.813], [7.351, 3.618, 12.971], [3.594, 0.628, 10.214], [8.237, 4.099, 6.11], [4.528, 6.225, 8.484], [10.168, 9.436, 11.669], [8.641, 9.618, 7.97], [7.549, 8.554, 5.119], [3.24, 1.247, 11.68], [2.779, 2.786, 11.733], [0.167, 6.698, 8.504], [8.772, 8.165, 7.268], [3.753, 8.69, 8.945], [2.9, 9.989, 9.287], [9.89, 0.076, 7.692], [8.803, 2.916, 10.238], [9.483, 0.028, 15.613], [0.75, 8.021, 7.708], [9.776, 7.871, 11.38], [0.799, 10.405, 11.074], [2.434, 0.303, 8.004], [7.223, 8.718, 10.468], [8.146, 7.824, 11.449], [2.162, 4.021, 10.879], [3.317, 4.417, 9.858], [5.025, 7.752, 8.529], [9.002, 6.321, 5.3], [6.156, 1.763, 10.205], [10.246, 2.674, 7.842], [4.695, 2.823, 16.592], [6.013, 2.256, 8.675], [10.424, 9.053, 17.988], [3.163, 4.462, 7.081], [10.258, 2.559, 9.54], [1.823, 5.24, 11.86], [6.249, 9.765, 11.217], [3.552, 1.296, 5.76], [1.809, 5.321, 6.779], [1.91, 0.427, 12.18], [9.44, 5.14, 6.328], [1.423, 5.681, 8.332], [2.34, 0.419, 6.394], [1.134, 6.053, 13.077], [8.935, 7.883, 5.66], [7.305, 10.165, 7.246], [1.622, 9.434, 10.08], [0.328, 5.013, 14.026], [4.047, 4.688, 8.473], [1.264, 8.144, 6.159], [5.156, 1.198, 7.778], [0.493, 4.634, 6.058], [6.242, 7.813, 9.58], [6.105, 0.83, 11.539], [0.194, 1.117, 10.172], [9.471, 5.82, 7.806], [0.996, 1.225, 5.988], [10.416, 8.448, 5.255], [10.454, 7.018, 12.54], [2.024, 6.709, 5.912], [6.22, 2.295, 5.65], [6.49, 9.203, 6.197], [7.465, 2.416, 7.966], [5.609, 8.139, 7.053], [10.237, 7.196, 9.966], [2.268, 9.375, 5.872], [0.853, 3.617, 10.034], [5.518, 10.246, 5.463], [4.712, 4.731, 23.822], [7.603, 1.933, 16.655], [7.196, 9.98, 22.054], [8.671, 2.981, 23.441], [7.358, 7.865, 18.742], [3.338, 4.688, 19.589], [6.129, 0.397, 14.991], [1.946, 2.977, 22.056], [4.714, 8.229, 23.819], [7.194, 2.982, 22.059], [9.919, 2.989, 21.854], [4.714, 1.23, 23.819], [3.478, 1.533, 19.612], [6.082, 4.731, 22.349], [4.672, 9.982, 21.862], [5.839, 4.783, 20.261], [5.698, 2.994, 17.933], [1.947, 6.477, 22.058], [2.272, 1.225, 23.869], [9.966, 1.233, 23.808], [7.169, 5.163, 16.186], [0.833, 4.728, 22.341], [3.335, 3.469, 17.158], [7.526, 8.232, 23.87], [2.271, 4.725, 23.871], [9.525, 3.62, 17.543], [0.858, 8.532, 20.258], [0.465, 1.127, 20.247], [6.967, 2.197, 14.572], [0.836, 8.226, 22.338], [4.668, 6.483, 21.863], [5.904, 1.215, 20.165], [5.932, 8.165, 20.129], [10.607, 4.728, 20.244], [7.25, 1.142, 18.516], [8.882, 2.839, 14.944], [4.489, 6.484, 19.697], [0.837, 1.227, 22.338], [7.527, 1.23, 23.869], [0.96, 0.717, 16.887], [8.999, 7.902, 19.957], [2.428, 1.549, 17.866], [1.977, 4.976, 17.936], [2.272, 8.229, 23.869], [1.53, 8.419, 16.24], [7.196, 6.48, 22.059], [1.949, 9.978, 22.053], [1.892, 8.228, 18.552], [1.266, 3.061, 18.498], [4.088, 8.874, 15.806], [9.965, 4.733, 23.815], [10.027, 2.819, 19.585], [9.967, 8.229, 23.81], [8.672, 6.479, 23.442], [4.667, 2.986, 21.864], [9.919, 6.482, 21.854], [7.525, 4.73, 23.872], [3.417, 2.976, 23.448], [8.673, 9.979, 23.439], [6.084, 1.23, 22.347], [9.922, 9.981, 21.854], [3.419, 9.977, 23.445], [7.864, 9.838, 19.143], [7.695, 4.248, 17.86], [2.82, 10.052, 18.346], [4.687, 3.187, 19.83], [3.418, 6.476, 23.448], [6.085, 8.231, 22.347], [4.398, 10.084, 19.684], [2.031, 5.676, 16.107], [8.349, 5.861, 18.899], [9.845, 9.898, 19.723], [9.378, 1.118, 18.345], [5.835, 6.369, 18.172], [7.112, 7.982, 16.707], [7.449, 1.219, 12.425], [4.726, 1.124, 12.386], [7.94, 2.875, 19.437], [6.13, 6.559, 16.36], [2.948, 7.123, 15.513], [5.053, -0.294, 16.165], [10.789, 9.657, 16.372], [2.268, 6.943, 13.821], [3.463, 8.272, 19.972], [0.64, 6.465, 18.567], [0.74, 2.573, 15.435], [9.854, 6.325, 19.832], [10.393, 3.355, 14.152], [4.673, 6.356, 15.474], [9.722, 1.831, 16.455], [8.426, 2.75, 11.947], [3.181, 6.712, 18.063], [4.065, 1.278, 16.51], [5.614, -0.245, 17.911], [5.404, 3.195, 15.231], [10.094, 2.648, 12.566]]}, "run_times": ["melt and quench of 2 cells with the learned potential PET-MAD, 64 runs (168 atoms): 2,478 to 6,967 s each on 4 vCPUs (AMD EPYC, Intel Xeon).", "r²SCAN relaxation, 127 runs (168 atoms): 91 to 1,007 s each on 16 vCPUs (AMD EPYC, Intel Xeon).", "HSE06 single point, 4 runs (168 atoms): 656 to 1,028 s each on 16 vCPUs (AMD EPYC, Intel Xeon)."]}